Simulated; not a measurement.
{"formula": "Hg11Ga4As4Br16", "space_group": "C2/m", "property": "orbital make-up of the electronic states", "method": {"name": "r²SCAN+rVV10, with Löwdin's projections of the states", "program": "our DFT code", "known_error": "In our tests on 61 crystals, our DFT code and VASP agreed within 0.05 eV on a centre and 1 point on a share nine times in ten, but another choice of orbitals often changes a share by 10 to 60% of itself, and typically moves a centre by 0.1 eV, or by 0.3 for an early metal's d and 0.7 for a metal's p."}, "notes": ["Our DFT code projects the states on free atoms' orbitals, made orthogonal by Löwdin's method, and our own script averages over energy, so counts and shares are approximate.", "A shell's centre is the mean energy of the middle 80% of its filled states, over all its element's atoms, and its marks are the means around their 10% and 90% points. Its count includes its share of the bonds, so a formally empty shell has one too.", "Energies are from the valence-band top, and states are counted down to −17 eV. A shell may have gaps between its marks, so its centre is a mean and needn't be a level. Weight in a distant band can pull a mark far out, and the centre too.", "The shares of the highest filled and the lowest empty state are means over any states that are degenerate with them. Those within 0.3 eV can differ, since a flatter band nearby can outweigh that state.", "These states are calculated without spin–orbit coupling, which would split Br 4p and Hg 5d.", "The remaining notes are on the crystal's structure and ground state.", "The gap in r²SCAN+rVV10 is typically 20 to 30% too narrow, by our tests."], "caution": "Some of these results are doubtful; see the notes after them.", "structure": {"cell": {"a": 13.184, "b": 7.575, "c": 22.794, "beta": 101.31}, "sites": [["Hg", "2a", 0, 0, 0], ["Hg", "4i", 0.008, 0, 0.1153], ["Hg", "4i", 0.1943, 0, 0.286], ["Hg", "4i", 0.4592, 0, 0.4436], ["Hg", "8j", 0.0553, 0.2518, 0.7218], ["Ga", "4i", 0.2625, 0, 0.6126], ["Ga", "4i", 0.3147, 0, 0.111], ["As", "4i", 0.0141, 0, 0.2291], ["As", "4i", 0.3813, 0, 0.3324], ["Br", "4i", 0.0845, 0, 0.5779], ["Br", "4i", 0.2959, 0, 0.7177], ["Br", "4i", 0.2804, 0, 0.0081], ["Br", "4i", 0.5069, 0, 0.8496], ["Br", "8j", 0.161, 0.2455, 0.4173], ["Br", "8j", 0.2554, 0.2531, 0.8485]], "relaxed_in": "r²SCAN+rVV10", "starting_structure": "a measured one from the Crystallography Open Database"}, "values": {"filled_shells": {"Hg 5d": {"electrons_per_atom": 9.9, "centre_eV": -6.15, "lower_mark_eV": -7.1, "upper_mark_eV": -5.3}, "Ga 4s": {"electrons_per_atom": 1.0, "centre_eV": -7.95, "lower_mark_eV": -15.1, "upper_mark_eV": -5.9}, "Ga 4p": {"electrons_per_atom": 1.7, "centre_eV": null, "lower_mark_eV": null, "upper_mark_eV": -2.7}, "As 4s": {"electrons_per_atom": 1.8, "centre_eV": -10.66, "lower_mark_eV": -11.9, "upper_mark_eV": -4.7}, "As 4p": {"electrons_per_atom": 4.1, "centre_eV": -2.37, "lower_mark_eV": null, "upper_mark_eV": -0.6}, "Br 4p": {"electrons_per_atom": 5.4, "centre_eV": -2.15, "lower_mark_eV": -4.3, "upper_mark_eV": -1.1}}, "shares_within_0.3_eV_of_the_valence_band_top_percent": {"As 4p": 45, "Br 4p": 8, "As 4s": 3, "Hg 5d": 2, "the rest": 41}, "shares_within_0.3_eV_of_the_conduction_band_bottom_percent": {"As 4s": 19, "As 4p": 7, "Hg 5d": 5, "Br 4p": 4, "the rest": 65}, "shares_of_the_highest_filled_state_percent": {"As 4p": 49, "Br 4p": 5, "Hg 5d": 3, "As 4s": 2, "the rest": 39}, "shares_of_the_lowest_empty_state_percent": {"As 4s": 22, "Hg 5d": 6, "Br 4p": 3, "As 4p": 2, "the rest": 68}}, "ground_state": {"method": "r²SCAN+rVV10", "program": "our DFT code", "energy_above_hull_meV_per_atom": 0, "magnetic_order": "none"}, "notes_on_the_results": {"notes": ["Part of Ga 4p lies far down, among the s bands, which pull its lower mark down to −14.9 eV, and can pull its centre too, which comes out at −6.82 eV, so neither is given as a value.", "Part of As 4p lies far down, among the s bands, which pull its lower mark down to −6.6 eV, so that isn't given as a value.", "The rest of the states lies in shells that aren't named, such as most elements' outer s, or in no orbital, as between the atoms. At the valence-band top and conduction-band bottom it is so large that the named shells are a poor description. Most metals' empty p shells aren't projected on, so their neighbours' counts and shares take in part of that weight.", "The remaining notes are on the crystal's structure and ground state.", "The crystal's relaxation moved far from the starting structure."]}, "run_times": {"this_property": ["Our DFT code, r²SCAN+rVV10 single point with density of states (35 atoms, 4×4×4 k-mesh, 9×9×9 k-mesh for the density of states): 8.6 min on 16 vCPUs (AMD EPYC)."]}}